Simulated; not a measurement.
{"property": "XPS core-level shifts at a defect", "host": "4H-SiC", "formula": "SiC", "space_group": "P6_3mc", "defect": "Al on a site of Si next to B on a site of C", "symbol": "Al_Si–B_C(0)", "charge": 0, "series": ["Core-level shifts of Al in 4H-SiC", "Core-level shifts of the host's atoms around a guest on a site of Si next to B on a site of C in 4H-SiC"], "method": "Every value is calculated by DFT, and not measured, in the plane-wave PAW program VASP 6.6.1. The cell has 160 sites, on a lattice from r²SCAN in our DFT code, with one mean-value k-point, a cutoff of 410 eV and the PAW files Al_GW, B_GW, C and Si_GW. The start is the lowest state of this charge in an earlier search of many sites, shapes and spins, in r²SCAN and HSE06. Its relaxation is in the meta-GGA r²SCAN, as a closed shell. That state's bonds, charges and core levels are used to choose at most three atoms, within 5.5 Å of the defect. On that structure, r²SCAN, the screened hybrid HSE06 and the GGA PBEsol give each one's binding energy as the difference of two total energies (ΔSCF), without and with a whole core hole. Its electron leaves the cell, the valence electrons relax, and the atoms and the other core electrons are held. The hole has no spin, and there is no spin–orbit coupling. Such an energy holds a constant of the PAW file, so only its shift is given, from a reference in the same supercell. Our own code aligns each cell with the perfect one by its far atoms' core levels, and takes out the potential of a charged defect's images, as Kumagai and Oba's point charges (Phys. Rev. B 89, 195205) in the crystal's calculated static permittivity. Bader charges are from critic2, with the smooth valence density summed in the whole density's basins, so they can differ from all-electron ones. The warm-ups start from neutral atoms' density, which in a charged cell draws a harmless warning from VASP's mixer (BRMIX).", "definitions": "A positive shift is to a higher binding energy. It's that between two peaks of one sample, with one Fermi level, in the limit of few defects. A defect that moves the Fermi level also moves all the peaks together, which isn't counted. A charged defect's own potential is counted, with no screening by free carriers or by a nearby defect of the other sign. The initial-state part is from the Kohn–Sham core level in the ground state, and the screening part is the rest, which is negative where the electrons screen the hole better than at the reference. The final state is the one that an SCF with a closed shell reached, and there are no satellites, widths or intensities. Few atoms lie beside a dilute defect, so a shift doesn't show that its peak could be seen. A small v is a vacancy.", "lab_check": "This method missed its lab check, whose mark was a mean miss of 25%. On 36 shifts of a host's atom with one or two known bonds changed, r²SCAN's mean miss was 0.63 eV, or 56% of the measured shifts' mean size (59% in HSE06 and 52% in PBEsol). Of the 34 that were measured at 0.3 eV or more, it gave 33 the right sign and 1 almost no shift, but it gave the smaller shift of Si–H in silicon the wrong sign. All are lines of O, C, Si, Ge or As, so no metal's line was checked, and none was measured at a lone defect in a bulk crystal. They are of the same bond at a surface, at an interface or in a film, where its strain, screening and charge differ. Our shift was too large in 13 of the 14 where our defect was charged (mostly O–H), and too small in 15 of the 22 where it was neutral. On 6 shifts between two forms of a guest, mostly in heavily doped or implanted samples, r²SCAN's mean miss was 2.55 eV (89%), with every sign right. Most of that miss is from two shifts in SiO₂ between forms of opposite charge, which it made about 2.5 times too large.", "known_error": "In our tests in r²SCAN, a cell about twice as large moved 35 shifts at 16 charged defects by a mean 0.02 eV (1.5% of their mean size) and at most 0.08, and 12 shifts at 6 neutral ones by a mean 0.04 eV (6%) and at most 0.15, at a deep defect in silicon. A cutoff of 600 eV with harder PAW files for the light elements moved 20 shifts by a mean 0.01 eV (0.7%). Like atoms' core levels in the perfect cells differ by up to 0.04 eV, and mostly by under 0.01, so a shift of under 0.1 eV means little. Searching 61 defects again, with three times the random moves, found a lower state at 7 of their 183 stable charges (4%).", "notes": ["In our test on one pair of gas molecules, the frozen core of this PAW file for B made the B 1s shift 7% larger than all-electron ΔSCF's in PySCF.", "In our tests on a few gas molecules, the frozen core of this PAW file for Al put two Al 2p shifts a mean 0.15 eV (12%) off all-electron ΔSCF's in PySCF.", "In our tests on a few gas molecules, the frozen core of this PAW file for Si made Si 2p shifts about 10% larger than all-electron ΔSCF's in PySCF with bonds to F or Cl, and about 20% with bonds to O."], "lines": [{"line": "B 1s", "atom": "B1", "which": "the defect's own B", "neighbours_in_r²SCAN": "3 Si at 1.92 to 1.93 Å and 1 Al at 2.30 Å", "Bader_charge_in_r²SCAN_e": -2.11, "against": "the line of B_Si(-1) in the same crystal", "no_value": {"r²SCAN": "With the core hole, the far atoms feel about half of the usual charge or less, by a rough test of ours. So unless a filled defect level is only polarised, the valence band may have given the defect much of an electron, leaving a hole spread over the cell, whose energy this cell can't give."}}, {"line": "Al 2p", "atom": "Al2", "which": "the defect's own Al", "neighbours_in_r²SCAN": "3 C at 1.94 Å and 1 B at 2.30 Å", "Bader_charge_in_r²SCAN_e": 2.22, "against": "the line of Al_Si(-1) in the same crystal", "shift_eV": {"r²SCAN": 1.03, "HSE06": 1.23, "PBEsol": 0.95}, "agreement_between_methods": "The three methods agree on the sign. They span 0.28 eV, or 26% of their mean size.", "parts_in_r²SCAN_eV": {"initial_state": 1.26, "screening": -0.23}, "alignment_and_images_included_in_r²SCAN_eV": 0.33, "reference_sites_in_r²SCAN": [{"neighbours": "4 C at 1.97 to 1.98 Å", "Bader_charge_e": 2.29}]}, {"line": "Si 2p", "atom": "Si5", "which": "the Si whose bonds the defect changes most, or one of several such, which is on or near a site of its own, 1.9 Å from the nearest part of the defect", "neighbours_in_r²SCAN": "3 C at 1.87 to 1.93 Å and 1 B at 1.93 Å", "Bader_charge_in_r²SCAN_e": 2.57, "against": "the line of Si on the same kind of site in the perfect crystal", "shift_eV": {"r²SCAN": -0.5, "HSE06": -0.43, "PBEsol": -0.48}, "shift_from_the_mean_line_of_all_its_sites_eV": {"r²SCAN": -0.48, "HSE06": -0.41, "PBEsol": -0.46}, "agreement_between_methods": "The three methods agree on the sign. They span 0.07 eV, or 15% of their mean size.", "parts_in_r²SCAN_eV": {"initial_state": -0.36, "screening": -0.14}, "alignment_and_images_included_in_r²SCAN_eV": -0.02, "reference_sites_in_r²SCAN": [{"share": 0.5, "neighbours": "4 C at 1.88 to 1.89 Å", "Bader_charge_e": 2.74, "shift_from_the_mean_eV": -0.02}, {"is_this_atom's": true, "share": 0.5, "neighbours": "4 C at 1.89 to 1.90 Å", "Bader_charge_e": 2.73, "shift_from_the_mean_eV": 0.02}]}], "structure_in_r²SCAN": {"shape": "One B lies on a 4-fold site of C, with 3 Si at 1.92 to 1.93 Å and 1 Al at 2.30 Å. One Al lies on a 4-fold site of Si, with 3 C at 1.94 Å and 1 B at 2.30 Å. Those two atoms are 2.30 Å apart. The site of C that holds B is of kind 2 of 2, which has 4 Si at 1.89 Å in the perfect crystal. The site of Si that holds Al is of kind 2 of 2, which has 4 C at 1.89 to 1.90 Å in the perfect crystal.", "largest_force_eV_per_Å": 0.02, "triplet_above_the_closed_shell_at_this_structure_and_k_point_eV": 0.62, "nearest_and_most_shifted_atoms": {"columns": "atom, x, y and z (Å from the defect's middle), Bader charge (e), and initial-state shift (eV; Al 2p, B 1s, C 1s and Si 2p) from its own site in the perfect crystal, or for one of the defect's own atoms from its reference", "rows": ["B1 -0.004 -1.080 -0.390 -2.11 -1.15", "Al2 0.004 1.080 0.390 +2.22 +1.26", "Si3 -0.004 -0.785 -2.290 +2.61 -0.43", "Si4 -1.640 -1.718 0.395 +2.58 -0.40", "Si5 1.636 -1.705 0.402 +2.57 -0.36", "C6 -0.001 0.936 2.322 -2.76 -0.35", "C7 1.624 1.857 -0.336 -2.75 -0.34", "C8 -1.623 1.853 -0.339 -2.73 -0.24", "C9 1.539 -3.497 -0.295 -2.64 +0.36", "C10 -1.552 -3.503 -0.294 -2.66 +0.24", "C11 -0.003 -2.613 -2.834 -2.67 +0.20", "Si12 1.551 3.612 0.330 +2.72 +0.01", "Si13 -1.550 3.613 0.333 +2.71 +0.08", "Si14 1.542 1.830 2.874 +2.74 -0.05", "Si15 -1.543 1.828 2.873 +2.74 -0.05", "Si16 3.105 0.962 0.337 +2.74 -0.11"]}, "references": {"Al_Si(-1)": "One Al lies on a 4-fold site of Si, with 4 C at 1.97 to 1.98 Å. The site of Si that holds Al is of kind 2 of 2, which has 4 C at 1.89 to 1.90 Å in the perfect crystal.", "B_Si(-1)": "One B lies on a 4-fold site of Si, with 4 C at 1.77 to 1.78 Å. The site of Si that holds B is of kind 2 of 2, which has 4 C at 1.89 to 1.90 Å in the perfect crystal."}, "primitive_cell_Å": ["3.0779 0.0000 0.0000", "-1.5390 2.6655 0.0000", "0.0000 0.0000 10.0772"], "supercell_matrix": [[0, 4, 0], [2, -1, -1], [-5, -2, 0]], "nearest_image_Å": 12.3}, "run_times": ["r²SCAN relaxation in VASP, with core levels and a triplet's single point, 3 runs (160 atoms): 237 to 672 s each on 16 vCPUs (AMD EPYC, Intel Xeon).", "r²SCAN relaxation of the perfect cell in VASP, with core levels and Bader charges (160 atoms): 369 s on 16 vCPUs (AMD EPYC).", "r²SCAN single point in VASP, and its Bader charges in critic2, 4 runs (160 atoms): 149 to 369 s each on 16 vCPUs (AMD EPYC).", "r²SCAN single points without a core hole and with each, in VASP, from a semilocal warm-up, 5 runs (160 atoms): 347 to 752 s each on 16 vCPUs (AMD EPYC, Intel Xeon).", "HSE06 single point without a core hole, in VASP, from a semilocal warm-up, 3 runs (160 atoms): 457 to 800 s each on 16 vCPUs (AMD EPYC, Intel Xeon).", "HSE06 single point with a core hole, in VASP, from a semilocal warm-up, 7 runs (160 atoms): 397 to 755 s each on 16 vCPUs (AMD EPYC, Intel Xeon).", "PBEsol single points without a core hole and with each, in VASP, from a semilocal warm-up, 4 runs (160 atoms): 165 to 317 s each on 16 vCPUs (AMD EPYC, Intel Xeon).", "PBEsol single point without a core hole, in VASP, from a semilocal warm-up (160 atoms): 72 s on 16 vCPUs (AMD EPYC)."]}